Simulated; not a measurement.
{"formula": "MgHg4S5", "space_group": "I-4m2", "property": "Seebeck coefficient against doping and temperature", "of": {"carriers": "holes"}, "method": {"name": "Boltzmann equation at a constant relaxation time, on r²SCAN's bands with spin–orbit coupling and without rVV10", "program": "The DFT code and BoltzTraP2 26.3.1", "known_error": "In our tests on 18 doped crystals with gaps under 1 eV in r²SCAN, it missed 76 measured coefficients by 24 μV/K in the median, and nine in ten by under 100. Our checks add no k-points between the lines that a note describes, so a value can occasionally be off by several times what they show, above all where many bands cross near an edge, as in a supercell."}, "notes": ["The undoped values hang on the gap, and the coefficient above all on the assumption that electrons and holes have the same relaxation time. At 300 K they hold only for a perfect crystal, since a real one's defects can outnumber so few carriers.", "Each mass is that of one parabolic band with as many holes and the same conductivity or Seebeck coefficient. Those are of the holes alone, and count the undoped crystal's own among them.", "The values without an axis are for grains of all orientations side by side.", "While one sign of carrier conducts, the coefficient depends on how the relaxation time changes with energy, and not on its length. The second set of values has scattering in proportion to the density of states, which in doped crystals missed measurements by more, nearly always falling short, and sometimes had the wrong sign.", "Doping only moves the Fermi level in the static crystal's bands, which is crude at 10²¹ per cm³. Phonon drag and polarons are left out, and whether the crystal can be so doped or so heated isn't calculated."], "caution": "Some of these results are doubtful; see the notes after them.", "structure": {"cell": {"a": 4.144, "c": 29.047}, "sites": [["Mg", "2a", 0, 0, 0], ["Hg", "4e", 0, 0, 0.1988], ["Hg", "4e", 0, 0, 0.4037], ["S", "2c", 0, 0.5, 0.25], ["S", "4f", 0, 0.5, 0.0448], ["S", "4f", 0, 0.5, 0.6476]], "relaxed_in": "r²SCAN+rVV10", "starting_structure": "a calculated one, made by putting other elements into a structure from the Materials Project or the Crystallography Open Database and relaxing it with the learned potential PET-OMat"}, "values": {"net_doping_per_cm3": [1e+18, 1e+19, 1e+20, 1e+21], "seebeck_coefficient_microvolt_per_K": {"300 K": [530, 338, 173, 48], "600 K": [-26, 423, 256, 98], "900 K": [-158, 120, 302, 136]}, "seebeck_coefficient_with_scattering_by_density_of_states_microvolt_per_K": {"300 K": [396, 221, 98, 19], "600 K": [-339, -186, 169, 59], "900 K": [-184, -258, -47, 87]}, "seebeck_coefficient_by_axis_microvolt_per_K": {"a": {"300 K": [534, 342, 177, 46], "600 K": [31, 430, 258, 96], "900 K": [-135, 168, 303, 135]}, "c": {"300 K": [506, 311, 137, 70], "600 K": [-241, 361, 237, 117], "900 K": [-227, null, 284, 147]}}, "conductivity_over_relaxation_time_1e18_per_ohm_m_s": {"300 K": [0.027, 0.27, 2.4, 20], "600 K": [0.072, 0.24, 2.2, 19], "900 K": [0.59, 0.41, 2.1, 19]}, "conductivity_over_relaxation_time_by_axis_1e18_per_ohm_m_s": {"a": {"300 K": [0.036, 0.35, 3.3, 27], "600 K": [0.086, 0.32, 3.1, 27], "900 K": [0.65, 0.51, 2.9, 26]}, "c": {"300 K": [0.01, 0.098, 0.79, 4.5], "600 K": [0.045, 0.072, 0.62, 5.0], "900 K": [0.45, 0.22, 0.58, 5.1]}}, "undoped_seebeck_coefficient_microvolt_per_K": {"300 K": -513, "600 K": -254, "900 K": -173}, "undoped_seebeck_coefficient_with_scattering_by_density_of_states_microvolt_per_K": {"300 K": -578, "600 K": -267, "900 K": -172}, "undoped_seebeck_coefficient_by_axis_microvolt_per_K": {"a": {"300 K": -488, "600 K": -234, "900 K": -155}, "c": {"300 K": -582, "600 K": -310, "900 K": -225}}, "undoped_conductivity_over_relaxation_time_1e18_per_ohm_m_s": {"300 K": 0.0013, "600 K": 0.12, "900 K": 0.66}, "undoped_conductivity_over_relaxation_time_by_axis_1e18_per_ohm_m_s": {"a": {"300 K": 0.0015, "600 K": 0.14, "900 K": 0.73}, "c": {"300 K": 0.001, "600 K": 0.098, "900 K": 0.51}}, "undoped_carriers_of_each_sign_per_cm3": {"300 K": 3800000000000000.0, "600 K": 4.4e+17, "900 K": 2.9e+18}, "fermi_level_below_the_valence_band_top_eV": {"300 K": [-0.08, -0.02, 0.05, 0.22], "600 K": [-0.23, -0.12, 0.01, 0.21], "900 K": [-0.33, -0.24, -0.06, 0.18]}, "conductivity_mass_in_electron_masses": {"300 K": [1.0, 1.1, 1.2, 1.4], "600 K": [1.2, 1.2, 1.3, 1.4], "900 K": [1.3, 1.3, 1.4, 1.5]}, "seebeck_mass_in_electron_masses": {"300 K": [1.3, 1.4, 1.6, 1.6], "600 K": [1.6, 1.6, 1.7, 1.7], "900 K": [1.7, 1.7, 1.7, 1.8]}, "highest_power_factor_over_relaxation_time_1e10_W_per_m_K2_s": {"300 K": 7.9, "600 K": 20, "900 K": 35}, "doping_at_that_power_factor_per_cm3": {"300 K": 2e+20, "600 K": 4e+20, "900 K": 1e+21}, "seebeck_coefficient_at_that_power_factor_microvolt_per_K": {"300 K": 128, "600 K": 144, "900 K": 136}, "gap_of_these_bands_eV": 0.36}, "ground_state": {"method": "r²SCAN+rVV10", "program": "dft", "energy_above_hull_meV_per_atom": 50, "magnetic_order": "none"}, "notes_on_the_results": {"notes": ["The undoped crystal's own electrons and holes change the coefficient by 10 μV/K or more up to 10¹⁹ per cm³ at 600 K and up to 10¹⁹ at 900 K, and the second set's often at heavier doping and lower temperature too. Those values, of which some even have their sign reversed, hang on the gap, and on giving electrons and holes the same relaxation time. r²SCAN usually makes a gap too narrow. HSE06 gives these bands a gap of 0.94 eV.", "The bands have a gap of 0.36 eV, against a gap of 0.41 eV without spin–orbit coupling.", "The sums count the calculated bands' states within 1.2 eV of the band edges, with BoltzTraP2's limit on the Fermi function's argument (fd._FD_XMAX) set to 60. For the second set, our script finds the mean squared velocity at each energy in bins of 0.005 meV, on up to eight randomly shifted k-meshes.", "BoltzTraP2 interpolated the bands from 207 k-points that symmetry leaves distinct, and misses further points near the edges by about 1 meV. The crystal's lattice planes lie up to 14.5 Å apart, so each k-point near a band edge was put on a line of 12 across the zone, at right angles to those planes. As a check, the sums were repeated with lines of half as many, and with a Fourier series that is smoother from one line to the next, each time with other random shifts. That changes the given tables of Seebeck coefficients and conductivities by 5% or less, with a coefficient's size taken as at least 86 μV/K and at most 500. Any that it changes by over 5%, or doesn't give, is null, as is an axis's coefficient wherever its conductivity is. So is any mass or power factor that rests on one, or itself changes by over 10%, or whose best doping isn't settled.", "The highest power factor is sought among the dopings of 10¹⁷ to 10²¹ per cm³ that give the coefficient the carriers' own sign, and leave the Fermi level within 0.5 eV of the gap. At 900 K it is still rising at one of those limits.", "The remaining notes are on the crystal's structure and ground state.", "In r²SCAN+rVV10, a gap as narrow as this crystal's is often half the real one, or less."]}, "run_times": {"this_property": ["r²SCAN single point, 2 runs (10 atoms): 4 s (49 k-points) and 10 s (243 k-points) on 4 vCPUs (AMD EPYC 9R45).", "r²SCAN single point with band energies, 2 runs (10 atoms, 128 k-points): 8 s (bands at 3 k-points) and 31 s (bands at 74 k-points) on 4 vCPUs.", "r²SCAN+SOC single point with band energies, 4 runs (10 atoms, 81 k-points): from 13 s (bands at 3 k-points) to 29 s (bands at 55 k-points) on 16 vCPUs (AMD EPYC), summing to 84 s.", "r²SCAN+SOC single point with band energies (10 atoms, 81 k-points, bands at 129 k-points): 3.1 min on 4 vCPUs (Intel Xeon).", "BoltzTraP2, band interpolation and Boltzmann transport, 3 runs (10 atoms, 16 bands): from 26 s to 35 s (both of those: 207 irreducible k-points) on 4 vCPUs (AMD EPYC), summing to 89 s.", "Together these used 44 vCPU-minutes."]}}